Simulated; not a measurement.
{"formula": "CPO2NF2", "space_group": "I-4", "property": "band gap", "method": {"name": "HSE06, without phonons or spin–orbit coupling, but for the values that name the coupling", "program": "dft", "known_error": "In our tests on crystals of molecules or rare-gas atoms, HSE06's gap was 2 to 4.6 eV narrower than our G₀W₀'s and 3.8 narrower than one measured band gap, though 0.3 above one edge of absorption."}, "notes": ["Coordinates of k are in the reciprocal axes of the conventional cell."], "values": {"band_gap_eV": 7.83, "gap_type": "indirect, but nearly direct", "valence_top_at": "zone-boundary point k = (1, 0, 0)", "conduction_bottom_at": "zone-boundary point k = (0.5, 0.5, 0)", "least_direct_gap_eV": 7.85, "least_direct_gap_at": "zone-boundary point k = (0.5, 0.5, 0)", "band_gap_with_spin_orbit_eV": 7.83}, "structure": {"cell": {"a": 12.607, "c": 4.859}, "sites": [["C", "8g", 0.1026, 0.1394, 0.2441], ["P", "8g", 0.1643, 0.3359, 0.2692], ["O", "8g", 0.0483, 0.8896, 0.7557], ["O", "8g", 0.1752, 0.777, 0.2876], ["N", "8g", 0.086, 0.2346, 0.2384], ["F", "8g", 0.0817, 0.6074, 0.4111], ["F", "8g", 0.1181, 0.6396, 0.9455]], "relaxed_in": "r²SCAN+rVV10", "starting_structure": "a measured one from the Crystallography Open Database"}, "ground_state": {"method": "r²SCAN+rVV10", "program": "dft", "energy_above_hull_meV_per_atom": 102, "band_gap_eV": 6.6, "magnetic_order": "none"}, "notes_on_the_results": {"notes": ["Spin–orbit coupling doesn't change the gap in r²SCAN on this structure, and so is taken not to change HSE06's.", "The remaining notes are on the crystal's structure and ground state.", "Its volume ends 8% smaller than in the measured structure from which it began. The calculation leaves out thermal and zero-point expansion."]}, "run_times": {"this_property": ["HSE06 single point with band energies (28 atoms, 24 k-points, bands at 2 k-points): 38 s on 16 vCPUs (Intel Xeon).", "r²SCAN single point (28 atoms, 24 k-points): 13 s on 4 vCPUs (AMD EPYC).", "r²SCAN single point (28 atoms, 160 k-points): 12 s on 16 vCPUs (AMD EPYC).", "r²SCAN single point with band energies, 2 runs (28 atoms, 24 k-points): 8 s (bands at 28 k-points) and 21 s (bands at 36 k-points) on 16 vCPUs.", "r²SCAN+SOC single point with band energies (28 atoms, 24 k-points, with a search for the band edges over many further k-points): 56 s on 16 vCPUs (AMD EPYC).", "Together these used 37 vCPU-minutes.", "Of these, the runs added for a study of the band edges with spin–orbit coupling (methods run: r²SCAN, r²SCAN+SOC) used 27 vCPU-minutes.", "A calculation may also rest on runs that weren't added for it."]}}